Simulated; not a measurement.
{"formula": "CaSnSi4O10", "space_group": "P4/ncc", "property": "effective masses", "method": {"name": "r²SCAN without spin–orbit coupling or phonons, as the bare bands' conductivity masses, averaged over each edge's carriers at 300 K", "program": "The DFT code and BoltzTraP2 26.3.1", "known_error": "We have no test on bands as narrow as its holes', whose masses depend strongly on the functional, and whose real carriers often hop as small polarons, while in our tests the electrons' masses of 12 semiconductors were 8% off HSE06's."}, "notes": ["A carrier's mass is the harmonic mean over directions.", "The distance to the next band is the least at one k-point, among the states within 0.1 eV of the edge.", "The remaining notes are on the crystal's structure and ground state.", "The gap in r²SCAN is typically 20 to 30% too narrow, by our tests."], "structure": {"origin_choice": 2, "cell": {"a": 7.413, "c": 15.901}, "sites": [["Ca", "4b", 0.75, 0.25, 0], ["Sn", "4c", 0.25, 0.25, 0.0371], ["Si", "16g", 0.0035, 0.5876, 0.1529], ["O", "8f", 0.5543, 0.4457, 0.25], ["O", "16g", 0.0019, 0.1952, 0.8647], ["O", "16g", 0.0134, 0.6487, 0.4129]], "relaxed_in": "r²SCAN", "starting_structure": "a calculated one from the Materials Project"}, "values": {"electron_mass_mₑ": 0.89, "electron_masses_by_direction_mₑ": {"in the ab plane": 0.92, "along c": 0.84}, "electron_density_of_states_mass_mₑ": 0.86, "effective_density_of_conduction_states_at_300_K_per_cm3": 2e+19, "conduction_bottom_at": "Γ", "distance_to_the_next_conduction_band_eV": 0.21, "hole_mass_mₑ": 18, "hole_masses_by_direction_mₑ": {"in the ab plane": 16, "along c": 23}, "hole_density_of_states_mass_mₑ": 19, "effective_density_of_valence_states_at_300_K_per_cm3": 2.1e+21, "valence_top_at": "M", "distance_to_the_next_valence_band_eV": 0.0}, "ground_state": {"method": "r²SCAN", "program": "dft", "energy_above_hull_meV_per_atom": 56, "magnetic_order": "none"}, "notes_on_the_results": {"notes": ["Two bands meet at the valence top, to within 5 meV."]}, "run_times": {"this_property": ["r²SCAN single point with band energies, 6 runs (64 atoms, 18 k-points): from 30 s (bands at 15 k-points) to 3.8 min (bands at 320 k-points) on 16 vCPUs (Intel Xeon), summing to 12 min.", "BoltzTraP2, band interpolation and Boltzmann transport (64 atoms, 6 bands, 268 irreducible k-points): 3 s on 4 vCPUs (Intel Xeon).", "Together these used 3.3 vCPU-hours."]}}